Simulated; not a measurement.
{"formula": "Zn", "space_group": "P6_3/mmc", "property": "sound speeds, the Debye temperature, and rough estimates of the thermal conductivity", "method": {"name": "Christoffel's equation for sound, starting from the crystal as relaxed in r²SCAN", "program": "dft", "run_in": "r²SCAN", "by_quantity": ["Debye temperature, longitudinal speed of sound, transverse speed of sound: r²SCAN, from the elastic constants"], "in_general": "The elastic constants, from strained cells in the ground state's own method, give the speeds and the Debye temperature. Cahill's model gives the conductivity of a glass, and Slack's formula a rough one for the crystal, with no scattering calculated and the anharmonicity guessed from Poisson's ratio. In our test on 51 measured crystals, with r²SCAN's elastic constants, Slack's was typically off by a factor of 2.6, either way. The ground state's own program gives the stresses. Our own scripts fit the elastic constants to them, and apply the published formulas."}, "values": {"longitudinal_sound_speed_of_a_polycrystal_in_km/s": 4.29, "shear_sound_speed_of_a_polycrystal_in_km/s": 2.42, "Debye_mean_of_the_sound_speeds_in_km/s": 2.62, "highest_sound_speed_in_any_direction_in_km/s": 5.15, "lowest_sound_speed_in_any_direction_in_km/s": 1.72, "acoustic_impedance_of_a_polycrystal_in_MRayl": 32.5, "Debye_temperature_from_the_elastic_constants_in_K": 321, "least_lattice_thermal_conductivity_at_300_K_by_Cahill's_model_in_W/(m_K)": 0.8, "lattice_thermal_conductivity_at_300_K_by_Slack's_formula_in_W/(m_K)": null}, "structure": {"cell": {"a": 2.623, "c": 4.812}, "sites": [["Zn", "2c", "1/3", "2/3", 0.25]], "relaxed_in": "r²SCAN", "starting_structure": "a measured one from the Crystallography Open Database"}, "notes_on_the_results": {"notes": ["Sound, from the elastic constants by the DFT code's r²SCAN: in a polycrystal 4.29 km/s lengthwise and 2.42 in shear, from a bulk modulus of 80.1 GPa, a shear modulus of 44.4 GPa and a density of 7.57 g/cm³. Its acoustic impedance is 32.5 MRayl.", "The three waves' speeds in km/s are 5.15, 3.16 and 2.49 along a; 2.98, 2.49 and 2.49 along c. Over all directions they range from 1.72 to 5.15.", "Debye temperature: 321 K, from a mean speed of 2.62 km/s, which is over the single crystal's directions and weights the slowest waves most.", "Cahill's model gives 0.80 W/(m K) at 300 K for the conductivity that its lattice would have as a glass, which is roughly the least that it could have.", "In r²SCAN it is a metal, whose electrons carry and scatter heat, so Slack's estimate is left out."]}, "run_times": {"this_calculation": ["r²SCAN relaxation in a fixed cell for the elastic constants, 4 runs (2 atoms, 16,337 k-points): from 5 s (1 step) to 31 s (2 steps) on 16 vCPUs (AMD EPYC), summing to 57 s."]}}